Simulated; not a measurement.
{"defect": "C in place of O", "place": "2.0 Å from the electrode's outer plane at interface 1", "stack": "amorphous HfO₂ between TaN(001) electrodes with 4.8 more O per nm²", "series": ["C in place of O, in a stack of amorphous HfO₂ between TaN(001) electrodes with 4.8 more O per nm², by its depth", "Impurities in place of O at interface 1, in a stack of amorphous HfO₂ between TaN(001) electrodes with 4.8 more O per nm², by the element", "C in place of O at the interface, for amorphous HfO₂ between electrodes, by the electrode"], "model": "The clean cell has 313 atoms and an area of 126 Å², with sides of 11.2 and 11.2 Å. It repeats the electrode and the oxide with no vacuum, so it's a shorted capacitor with two interfaces, whose outer planes of metal are 19.8 Å apart. The electrode is 5 atomic planes of stoichiometric rock-salt TaN(001). It has r²SCAN's lattice. The oxide has 6 O atoms beyond its formula for each interface. So thin a glass lies partly in layers along the electrodes. The learned potential PET-MAD melted the oxide and cooled it over 19 ps to its bulk's density, with springs that kept the electrode whole and the layers from mixing. r²SCAN took the lowest of 3 such stacks, tried 14 local disturbances on it (none of the last round lowered it by over 0.06 eV), and relaxed its atoms and period. It is one model, and a real interface has many structures. A barrier comes from a straight line through the oxide's inner potentials, extended towards the metal, though in a glass they can bend. ", "method": "Plane-wave PAW DFT, with waves that fade out about a cutoff of 510 eV and end at 561, a shifted 2×2×1 k-mesh and 0.2 eV of Gaussian smearing, extrapolated to none. The meta-GGA r²SCAN relaxed all the atoms. The screened hybrid HSE06, the meta-GGA LAK and the GGA PBEsol are single points on its structures. Each functional's last run had a search for lower electronic states, and a free spin unless a note says otherwise. A hybrid gives the oxide the widest gap of these, and is the least suited to the metal. The learned potential PET-MAD relaxed 28 starts at this site. r²SCAN relaxed 3 of the resulting forms. Before r²SCAN's lowest form was chosen, another learned potential relaxed 64 distortions of the best so far, which gave no new form to try. The lattice is the clean stack's. Every formation energy includes r²SCAN's step to a 4×4×1 mesh, which is −0.02 eV. The oxide's band edges are its bulk's in the same functional, lined up by the potential at its inner atoms. A glass's lie in the tails of its bands. The cell is neutral, so any charge on the defect comes from the electrodes, whose Fermi level sets it. Every value is for this cell's 8.0 × 10¹³ defects per cm², with no correction to a lone defect. Inside the oxide that density favours smaller charges, lowers a positive defect's levels and raises a negative one's. No value has vibrations or temperature.", "known_errors": "Against 10 measured barriers for electrons, in stacks with stoichiometric interfaces, HSE06 was 1.34 eV off on average (42% of their size), mostly too low. That failed our check, as it did no better between like cases than predicting no change. Against 8 measured barriers for electrons, in stacks with oxidised interfaces, HSE06 was 0.80 eV off on average (25% of their size), mostly too low. That failed our check, as it did no better between like cases than predicting no change. A defect's shift of the barrier had the measured sign in 9 of 9 cases in HSE06, as a median over sites, though 7 of those medians were under 0.1 eV. No formation energy or size of a shift was checked. Where this model's barriers differ from a real gate's, a defect inside the oxide can take another charge there, and its energy differs by about its charge times that. In r²SCAN, doubling the cell's area (at one k-point) lowered the formation energies of charged defects inside the oxide by 0.07 to 0.21 eV in HfO₂ (four cases, averaging 3.5% of their mean size) and by 0.4 to 0.5 eV in SiO₂ (three, 23%). It moved two in amorphous Al₂O₃ by −0.1 and +0.7 eV, the second of which had rebuilt the small cell's glass, and two at an interface by up to 0.06 eV. A harder search, from other random starts, agreed within 0.02 eV in 22 of 23 sampled cases, and lowered one O vacancy in a glass by 1.4 eV (23%). Both used only PET-MAD. Further starts from another learned potential lowered 5 of 50 cases by over 0.1 eV, by a median of 0.4 eV (19%) and up to 4.8, and the method says whether this case had those. No search annealed, so a lower form can still be missed, above all in a glass.", "conventions": "A formation energy exchanges atoms with graphite and O₂ molecules. A solid element has its r²SCAN structure and no spin. Edges and peaks count from the Fermi level, and the near atoms' places from the defect, with z rising through the oxide from interface 1 to 2. The barrier runs from the Fermi level to the oxide's conduction edge. The bands' shift fades towards a far electrode because the two are shorted. The barrier's shift follows that of the bands back to the nearer interface, and a positive one raises the electrode's effective work function. A peak is one in the density of Kohn–Sham states on the oxide's atoms near the defect, between −5 and +2.8 eV, and isn't a charge transition level. An orbital of both spins that lay wholly on those atoms would count as two states.", "the_site_in_the_clean_stack_in_r²SCAN": [{"atom": "O263", "bonds_angstrom": ["Ta 2.07", "Hf 2.12", "Hf 2.13"], "bader_charge": -1.33}], "formation_energy_eV": {"HSE06": 5.6, "LAK": 5.94, "r²SCAN": 5.71, "PBEsol": 5.6}, "electron_barrier_of_the_clean_interface_eV": {"HSE06": 1.71, "LAK": 1.32, "r²SCAN": 1.32, "PBEsol": 1.1}, "shift_of_that_barrier_eV": {"HSE06": 0.07, "LAK": 0.07, "r²SCAN": 0.07, "PBEsol": 0.08}, "agreement_of_the_functionals": {"formation_energy": "the same sign in all, with a spread of 0.34 eV, or 6% of its mean size", "shift_of_the_barrier": "the same sign in all, with a spread of 0.01 eV, or 14% of its mean size"}, "relaxed_structure": {"r²SCAN": {"bonds_angstrom": {"C314": {"Ta109": 1.96, "Ta126": 2.21, "Hf189": 2.28, "Hf270": 2.42}}, "new_bonds_between_host_atoms_angstrom": {"Hf223–O243": 2.23, "Hf292–O307": 2.51}, "broken_bonds_angstrom": {"N105–Ta109": 3.57, "N107–Ta109": 3.34, "Hf173–O197": 3.2, "Hf189–O243": 3.1}, "largest_move_of_a_host_atom_angstrom": {"within 5 Å": 1.26, "beyond": 0.45}, "near_atoms_angstrom": {"C314": [0.0, 0.0, 0.0], "Ta109": [-1.59, 0.86, -0.75], "Ta126": [0.35, -0.37, -2.15], "Hf189": [0.62, -1.91, 1.08], "Hf270": [1.13, 1.4, 1.62], "O197": [-0.83, 0.98, 2.47], "N115": [-0.27, 1.94, -2.14], "O288": [1.5, -0.57, 2.42], "N114": [2.31, 0.05, -1.84], "N106": [-1.99, -0.73, -2.07], "O176": [-2.79, 0.69, 0.8], "O138": [-0.96, -1.68, 2.41], "O294": [2.05, 2.32, -0.02], "O142": [-1.72, 2.8, -0.11], "N122": [0.63, -2.45, -2.22], "O307": [2.7, -2.21, 0.02], "O302": [-0.09, -3.49, -0.13]}}}, "other_minima_without_the_electronic_search": {"r²SCAN": [{"eV_higher": 0.21, "bonded_to": "two Hf and one Ta"}]}, "electrons": {"HSE06": {"oxide_edges_nearest_the_defect_in_the_clean_stack_eV": {"valence": -3.84, "conduction": 1.71}, "those_edges_as_the_layer_of_defects_shifts_them_eV": {"valence": -3.81, "conduction": 1.75}, "peaks_that_it_adds_in_that_gap": [{"eV": -3.46, "state": "filled", "states_on_the_near_atoms": 1.7, "mostly_on": ["C314"]}, {"eV": -2.72, "state": "filled", "states_on_the_near_atoms": 1.1, "mostly_on": ["C314"]}, {"eV": 1.3, "state": "empty", "states_on_the_near_atoms": 0.6, "mostly_on": ["C314", "Hf189", "O142", "Hf270"]}], "bader_electrons_gained_by_the_electrode": -0.57, "bader_charges": {"C314": -1.74, "Ta109": 2.38, "Ta126": 2.01, "Hf189": 2.67, "Hf270": 2.69}, "their_changes_from_the_clean_stack": {"Ta109": -0.25, "Ta126": -0.14, "Hf189": -0.1, "Hf270": -0.06}, "spin_on_the_near_atoms_muB": 0.0, "shift_of_the_oxide's_bands_eV_by_distance_from_that_interface": {"5 Å": 0.04, "8 Å": 0.05, "10 Å": 0.05, "13 Å": 0.03, "16 Å": 0.02}}, "LAK": {"oxide_edges_nearest_the_defect_in_the_clean_stack_eV": {"valence": -3.26, "conduction": 1.32}, "those_edges_as_the_layer_of_defects_shifts_them_eV": {"valence": -3.22, "conduction": 1.36}, "peaks_that_it_adds_in_that_gap": [{"eV": -3.01, "state": "filled", "states_on_the_near_atoms": 1.6, "mostly_on": ["C314", "O197"]}, {"eV": -2.41, "state": "filled", "states_on_the_near_atoms": 1.1, "mostly_on": ["C314"]}, {"eV": 1.0, "state": "empty", "states_on_the_near_atoms": 0.6, "mostly_on": ["C314", "Hf189", "Hf270", "O142"]}], "bader_electrons_gained_by_the_electrode": -0.61, "bader_charges": {"C314": -1.81, "Ta109": 2.42, "Ta126": 2.09, "Hf189": 2.68, "Hf270": 2.7}, "their_changes_from_the_clean_stack": {"Ta109": -0.25, "Ta126": -0.11, "Hf189": -0.09, "Hf270": -0.06}, "spin_on_the_near_atoms_muB": 0.0, "shift_of_the_oxide's_bands_eV_by_distance_from_that_interface": {"5 Å": 0.05, "8 Å": 0.05, "10 Å": 0.05, "13 Å": 0.04, "16 Å": 0.02}}, "r²SCAN": {"oxide_edges_nearest_the_defect_in_the_clean_stack_eV": {"valence": -3.12, "conduction": 1.32}, "those_edges_as_the_layer_of_defects_shifts_them_eV": {"valence": -3.08, "conduction": 1.36}, "peaks_that_it_adds_in_that_gap": [{"eV": -2.88, "state": "filled", "states_on_the_near_atoms": 1.8, "mostly_on": ["C314", "O197"]}, {"eV": -2.28, "state": "filled", "states_on_the_near_atoms": 1.0, "mostly_on": ["C314"]}, {"eV": 0.98, "state": "empty", "states_on_the_near_atoms": 0.6, "mostly_on": ["C314", "Hf189", "Hf270", "O142"]}], "bader_electrons_gained_by_the_electrode": -0.56, "bader_charges": {"C314": -1.72, "Ta109": 2.33, "Ta126": 1.98, "Hf189": 2.62, "Hf270": 2.65}, "their_changes_from_the_clean_stack": {"Ta109": -0.25, "Ta126": -0.14, "Hf189": -0.1, "Hf270": -0.06}, "spin_on_the_near_atoms_muB": 0.0, "shift_of_the_oxide's_bands_eV_by_distance_from_that_interface": {"5 Å": 0.05, "8 Å": 0.05, "10 Å": 0.05, "13 Å": 0.04, "16 Å": 0.03}}, "PBEsol": {"oxide_edges_nearest_the_defect_in_the_clean_stack_eV": {"valence": -2.79, "conduction": 1.1}, "those_edges_as_the_layer_of_defects_shifts_them_eV": {"valence": -2.74, "conduction": 1.15}, "peaks_that_it_adds_in_that_gap": [{"eV": -2.07, "state": "filled", "states_on_the_near_atoms": 1.0, "mostly_on": ["C314"]}, {"eV": 0.88, "state": "empty", "states_on_the_near_atoms": 0.6, "mostly_on": ["C314", "Hf189", "Hf270", "O142"]}], "bader_electrons_gained_by_the_electrode": -0.52, "bader_charges": {"C314": -1.6, "Ta109": 2.2, "Ta126": 1.86, "Hf189": 2.5, "Hf270": 2.53}, "their_changes_from_the_clean_stack": {"Ta109": -0.25, "Ta126": -0.15, "Hf189": -0.11, "Hf270": -0.07}, "spin_on_the_near_atoms_muB": 0.0, "shift_of_the_oxide's_bands_eV_by_distance_from_that_interface": {"5 Å": 0.05, "8 Å": 0.06, "10 Å": 0.06, "13 Å": 0.04, "16 Å": 0.03}}}, "run_times": ["search of the defect's forms with the learned potential PET-MAD (313 atoms): 425 s on 16 vCPUs (AMD EPYC).", "relaxation with r²SCAN, 5 runs (313 atoms): 172 to 2,364 s each on 32 vCPUs (AMD EPYC, AMD EPYC 9755, Intel Xeon).", "single point with r²SCAN, 4 runs (313 atoms): 462 to 3,757 s each on 32 vCPUs (AMD EPYC, Intel Xeon).", "relaxations with a learned potential, and not DFT (313 atoms): 18 s on one shared H100.", "single point with HSE06 (313 atoms): 318 s on one H200.", "single point with HSE06 (313 atoms): 402 s on one H100.", "single point with LAK, 2 runs (313 atoms): 1,444 to 6,283 s each on 32 vCPUs (AMD EPYC, AMD EPYC 9755).", "single point with PBEsol, 2 runs (313 atoms): 758 to 1,906 s each on 32 vCPUs (AMD EPYC, Intel Xeon)."]}